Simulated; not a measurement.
{"formula": "Au2AgIn", "space_group": "I4/mmm", "property": "Mössbauer parameters", "of": {"nucleus": "197Au"}, "method": {"name": "r²SCAN", "program": "dft", "known_error": "Those of linear gold(I) were 11 to 38% too small, and those of square-planar gold(III) up to 1.9 mm/s off, most of all where the measured one is near zero."}, "notes": ["Spin–orbit coupling is left out, which can move the gradients at and beside Au and In. In our tests it moved some heavy elements' by next to nothing, and Bi's in Bi₂Se₃ by over half."], "values": {"sites": {"Au": {"isomer_shift_mm_per_s": null, "quadrupole_splitting_mm_per_s": 0.51, "Vzz_1e21_V_per_m2": 4.79, "asymmetry": 0, "Vzz_axis": "along c"}}}, "structure": {"cell": {"a": 4.417, "c": 7.552}, "sites": [["Au", "4d", 0, 0.5, 0.25], ["Ag", "2a", 0, 0, 0], ["In", "2b", 0, 0, 0.5]], "relaxed_in": "r²SCAN", "starting_structure": "a calculated one from the Alexandria database"}, "ground_state": {"method": "r²SCAN", "program": "dft", "energy_above_hull_meV_per_atom": 33, "magnetic_order": "none"}, "notes_on_the_results": {"notes": ["The parameters are for atoms at rest. Velocities are for the γ ray of 77.3 keV. The splitting has the sign of eQVzz, for the ground level's tabulated quadrupole moment Q of +547 mb (Stone, IAEA, INDC(NDS)-0833, 2021).", "At Au the isomer shift comes out as +1.25 mm/s.", "At Au, a coarser mesh of k-points changes the quadrupole splitting by 0.03 mm/s.", "By Löwdin's projections in the DFT code, Au's d orbitals hold 9.73 electrons, and dxy + dx²−y² − (dxz + dyz)/2 − dz² is +0.01, with z along the axis of Vzz. These counts move charge from anions to cations, so they compare only between sites with like neighbours, and to about 0.03 electron. A positive imbalance makes Vzz more positive, but uneven p orbitals, which aren't counted, often outweigh it.", "The isomer shift is against a source in Pt, from the density at the nucleus by a straight line that is fitted to the measured shifts of 12 sites. It misses those by nearly a fifth of their range, so the shift isn't given as a value.", "The remaining notes are on the crystal's structure and ground state.", "Another structure of this formula, one from Alexandria in space group Pmmn, lies 9 meV per atom below the crystal."]}, "run_times": {"this_property": ["r²SCAN single point with electric field gradients (4 atoms, 25×25×25 k-mesh): 2.2 min on 4 vCPUs (Intel Xeon).", "r²SCAN single point with electric field gradients on a coarser k-mesh as a check (4 atoms, 5,488 k-points): 38 s on 4 vCPUs (Intel Xeon).", "r²SCAN single point (4 atoms, 15×15×15 k-mesh): 31 s on 4 vCPUs (Intel Xeon).", "Together these used 13 vCPU-minutes."]}}